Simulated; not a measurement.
{"formula": "LaTa(PO4)2(SO4)", "space_group": "Cc", "property": "phonon spectrum", "method": {"name": "harmonic phonons by finite displacements in r²SCAN", "program": "The DFT code for the forces and phonopy 4.13 for the interpolation, with our own scripts for the force constants and sums", "known_error": "In our tests of r²SCAN on insulators without moments, the highest optical frequency at Γ, without any longitudinal shift, was typically 1.3% from the measured one (91 crystals) and the entropy at 298 K 1.2% (62), with nine in ten within about 6 and 4%, but one soft polar mode was 30% too low."}, "notes": ["The force constants are from frozen waves at 6 distinct wavevectors, on a superlattice that is at least 18 Å across.", "The LO–TO splitting is from Born charges and ε∞ found by perturbation theory with r²SCAN.", "The sums over the modes are given whether or not the crystal survives to each temperature, and leave out anharmonicity and thermal expansion.", "An instability between the calculated wavevectors could be missed, as could a weak one to a uniform strain.", "The Debye temperature is that of a Debye spectrum with the same mean frequency, and can lie far from the usual one, which rests on the sound waves.", "The dispersion's lines are in the reciprocal axes of the conventional cell, and run from Γ up to the wave that doubles the primitive cell. A point with * is interpolated, which is least sure for the lowest branches, and can make a real mode imaginary. At ζ = 0 the longitudinal modes have their shift for that direction. Only the lowest and the highest modes are listed, and … stands for the rest.", "Wavevectors q are in the reciprocal axes of the conventional cell.", "The values leave out spin–orbit coupling.", "The remaining notes are on the crystal's structure and ground state.", "In a wide-gap oxide of Ti, V, Nb, Ta, Mo or W, the gap in r²SCAN is typically 0 to 15% below the measured edge of absorption, by our tests."], "caution": "Some of these results are doubtful; see the notes after them.", "values": {"has_imaginary_modes": null, "highest_frequency_cm-1": 1311, "optical_frequencies_at_gamma_cm-1": [41, 50, 55, 81, 84, 88, 99, 100, 108, 108, 113, 121, 125, 131, 132, 139, 141, 144, 144, 152, 155, 163, 166, 170, 176, 178, 181, 195, 198, 202, 203, 204, 212, 217, 226, 231, 245, 247, 262, 286, 296, 348, 368, 370, 386, 392, 394, 408, 412, 417, 419, 424, 431, 435, 440, 454, 454, 529, 542, 542, 548, 563, 575, 577, 587, 590, 592, 602, 607, 623, 630, 639, 639, 651, 654, 829, 839, 864, 917, 932, 948, 964, 973, 983, 1017, 1063, 1098, 1103, 1108, 1129, 1151, 1158, 1163, 1189, 1191, 1210, 1219, 1241, 1311], "frequencies_at_zone_boundary_cm-1": {"q = (1, 0, 0)": [18, 42, 43, 54, 58, 67, 73, 76, 82, 83, 84, 89, 94, 106, 112, 119, 125, 131, 132, 143, 148, 154, 159, 160, 161, 178, 180, 184, 185, 194, 194, 201, 202, 208, 209, 214, 218, 224, 237, 250, 253, 262, 280, 293, 346, 375, 376, 388, 394, 401, 412, 415, 416, 418, 424, 428, 433, 438, 451, 456, 529, 545, 546, 551, 575, 580, 581, 587, 590, 590, 603, 605, 626, 632, 633, 643, 651, 653, 834, 834, 888, 945, 949, 959, 966, 972, 992, 1015, 1071, 1080, 1107, 1109, 1142, 1158, 1160, 1165, 1191, 1191, 1203, 1236, 1294, 1294], "q = (1/2, 1/2, 1/2)": [35, 36, 46, 50, 58, 65, 73, 77, 79, 85, 86, 89, 93, 103, 109, 120, 124, 129, 136, 143, 147, 152, 158, 159, 165, 174, 180, 184, 185, 193, 194, 198, 199, 207, 214, 219, 220, 228, 233, 244, 254, 265, 287, 290, 347, 375, 385, 387, 394, 397, 409, 411, 416, 420, 424, 429, 431, 436, 455, 458, 538, 541, 543, 549, 566, 578, 586, 587, 590, 592, 604, 605, 623, 631, 635, 640, 652, 654, 833, 852, 869, 920, 942, 964, 968, 975, 1010, 1014, 1072, 1090, 1104, 1112, 1134, 1139, 1176, 1178, 1190, 1191, 1208, 1238, 1277, 1302], "q = (1/2, 1/2, 0)": [38, 42, 49, 51, 59, 62, 80, 81, 86, 89, 91, 97, 110, 112, 117, 120, 129, 133, 133, 137, 143, 146, 154, 158, 164, 169, 175, 180, 188, 190, 190, 197, 202, 206, 214, 215, 222, 224, 226, 238, 261, 268, 285, 306, 365, 374, 376, 387, 395, 399, 410, 413, 417, 417, 423, 431, 435, 440, 454, 459, 529, 542, 545, 551, 573, 575, 584, 588, 588, 594, 601, 606, 626, 629, 634, 642, 650, 654, 833, 853, 869, 937, 941, 967, 971, 979, 989, 1018, 1074, 1088, 1108, 1114, 1116, 1158, 1165, 1173, 1190, 1198, 1213, 1223, 1290, 1298], "q = (0, 0, 1/2)": [40, 40, 49, 49, 63, 63, 80, 80, 88, 88, 96, 96, 111, 111, 116, 116, 131, 131, 137, 137, 144, 144, 158, 158, 162, 162, 177, 177, 187, 187, 200, 200, 202, 202, 216, 216, 221, 221, 235, 235, 260, 260, 293, 293, 374, 374, 382, 382, 398, 398, 406, 406, 422, 422, 430, 430, 438, 438, 454, 454, 539, 539, 546, 546, 572, 572, 584, 584, 592, 592, 605, 605, 626, 626, 639, 639, 653, 653, 850, 850, 894, 894, 956, 956, 966, 966, 1015, 1015, 1084, 1084, 1107, 1107, 1135, 1135, 1178, 1178, 1191, 1191, 1217, 1217, 1294, 1294], "q = (1, 0, 1/2)": [48, 48, 65, 65, 67, 67, 85, 85, 87, 87, 100, 100, 107, 107, 116, 116, 127, 127, 138, 138, 144, 144, 147, 147, 171, 171, 180, 180, 184, 184, 192, 192, 196, 196, 219, 219, 225, 225, 237, 237, 261, 261, 293, 293, 365, 365, 392, 392, 396, 396, 414, 414, 421, 421, 424, 424, 438, 438, 455, 455, 539, 539, 544, 544, 575, 575, 584, 584, 589, 589, 604, 604, 630, 630, 636, 636, 651, 651, 844, 844, 905, 905, 956, 956, 964, 964, 1012, 1012, 1085, 1085, 1104, 1104, 1132, 1132, 1178, 1178, 1187, 1187, 1221, 1221, 1298, 1298]}, "dispersion_cm-1": {"(ζ, 0, 0)": {"ζ = 0": [0, 0, 0, 41, 50, 55, 81, 84, 88, 99, 100, 108, 109, 113, 121, 125, 131, "…", 1194, 1210, 1219, 1285, 1311], "ζ = 1/2*": [25, 30, 46, 52, 60, 60, 77, 84, 88, 90, 93, 97, 103, 109, 115, "…", 1193, 1211, 1222, 1290, 1305], "ζ = 1": [18, 42, 43, 54, 58, 67, 73, 76, 82, 83, 84, 89, 94, 106, 112, "…", 1191, 1203, 1236, 1294, 1294]}, "(0, ζ, 0)": {"ζ = 0": [0, 0, 0, 41, 50, 55, 81, 84, 88, 99, 100, 108, 109, 113, 121, 125, 131, "…", 1202, 1219, 1241, 1258, 1311], "ζ = 1/2*": [29, 39, 46, 54, 56, 64, 73, 80, 84, 86, 89, 91, 101, 112, 116, "…", 1198, 1209, 1238, 1277, 1303], "ζ = 1": [18, 42, 43, 54, 58, 67, 73, 76, 82, 83, 84, 89, 94, 106, 112, "…", 1191, 1203, 1236, 1294, 1294]}, "(0, 0, ζ)": {"ζ = 0": [0, 0, 0, 41, 50, 55, 81, 84, 88, 99, 100, 108, 109, 113, 121, 125, 131, "…", 1191, 1210, 1230, 1271, 1311], "ζ = 1/4*": [36, 37, 41, 49, 56, 62, 73, 85, 87, 91, 92, 98, 106, 109, 122, "…", 1191, 1212, 1225, 1279, 1307], "ζ = 1/2": [40, 40, 49, 49, 63, 63, 80, 80, 88, 88, 96, 96, 111, 111, 116, 116, 131, 131, 137, 137, 144, 144, 158, 158, 162, 162, 177, 177, 187, 187, "…", 1135, 1135, 1178, 1178, 1191, 1191, 1217, 1217, 1294, 1294]}}, "density_of_states": {"bin_width_cm-1": 100, "percent_of_modes": [12, 20, 11, 5, 11, 10, 8, 0, 3, 5, 4, 8, 3, 1]}, "mean_frequency_cm-1": 488, "mean_frequency_by_element_cm-1": {"La": 139, "Ta": 185, "P": 643, "S": 696, "O": 499}, "debye_temperature_of_the_mean_frequency_K": 936, "widest_gap_cm-1": 175, "branch_groups": [{"branches": 44, "range_cm-1": [0, 321], "kinetic_energy_percent": {"O": 63, "La": 13, "Ta": 12}}, {"branches": 16, "range_cm-1": [346, 459], "kinetic_energy_percent": {"O": 96}}, {"branches": 4, "range_cm-1": [529, 551], "kinetic_energy_percent": {"O": 70, "P": 29}}, {"branches": 6, "range_cm-1": [563, 594], "kinetic_energy_percent": {"O": 53, "P": 34}}, {"branches": 2, "range_cm-1": [601, 607], "kinetic_energy_percent": {"O": 66, "S": 28}}, {"branches": 4, "range_cm-1": [623, 643], "kinetic_energy_percent": {"O": 66, "P": 30}}, {"branches": 2, "range_cm-1": [650, 654], "kinetic_energy_percent": {"O": 73, "S": 24}}, {"branches": 10, "range_cm-1": [829, 1024], "kinetic_energy_percent": {"O": 76, "P": 16}}, {"branches": 12, "range_cm-1": [1063, 1241], "kinetic_energy_percent": {"O": 71, "P": 18, "S": 11}}, {"branches": 2, "range_cm-1": [1258, 1311], "kinetic_energy_percent": {"O": 59, "S": 21, "P": 20}}], "zero_point_energy_meV_per_atom": 90.8, "vibrational_free_energy_meV_per_atom": {"50 K": 90, "100 K": 88, "200 K": 78, "298 K": 62, "600 K": -19, "1000 K": -178}, "vibrational_entropy_J_per_K_mol_atoms": {"50 K": 2.1, "100 K": 5.9, "200 K": 13.0, "298 K": 18.8, "600 K": 32.1, "1000 K": 43.7}, "isochoric_heat_capacity_J_per_K_mol_atoms": {"50 K": 3.6, "100 K": 7.7, "200 K": 12.9, "298 K": 16.3, "600 K": 21.4, "1000 K": 23.5}, "isochoric_specific_heat_at_298_K_J_per_g_K": 0.458, "mean_on_site_force_constant_N_per_m": {"La": 234, "Ta": 572, "P": 1005, "S": 1248, "O": 358}, "rms_displacement_along_one_axis_at_298_K_Å": null, "rms_displacement_along_one_axis_at_0_K_Å": null, "rms_displacement_by_axis_at_298_K_Å": null}, "structure": {"cell": {"a": 16.023, "b": 9.001, "c": 9.28, "beta": 126.73}, "sites": [["La", "4a", -0.0049, 0.2486, 0.0025], ["Ta", "4a", 0.2204, 0.26, 0.7788], ["P", "4a", 0.1443, 0.4772, 0.4327], ["P", "4a", 0.4701, 0.3444, 0.0876], ["S", "4a", 0.241, 0.0682, 0.1189], ["O", "4a", 0.0643, 0.438, 0.9315], ["O", "4a", 0.0685, 0.2405, 0.6295], ["O", "4a", 0.103, 0.3611, 0.2898], ["O", "4a", 0.1711, 0.1604, 0.1301], ["O", "4a", 0.2174, 0.4113, 0.9232], ["O", "4a", 0.2191, 0.3985, 0.6221], ["O", "4a", 0.218, 0.0929, 0.6235], ["O", "4a", 0.2239, 0.0906, 0.9427], ["O", "4a", 0.3489, 0.0962, 0.2677], ["O", "4a", 0.3718, 0.252, 0.9364], ["O", "4a", 0.4643, 0.5037, 0.5153], ["O", "4a", 0.4729, 0.3467, 0.2514]], "relaxed_in": "r²SCAN", "starting_structure": "a calculated one from the Materials Project"}, "ground_state": {"method": "r²SCAN", "program": "dft", "energy_above_hull_meV_per_atom": 65, "magnetic_order": "none"}, "notes_on_the_results": {"notes": ["The optical frequencies at Γ are without the shift of the longitudinal modes, which takes none above the highest.", "The zone's boundary is listed only where a wave doubles the cell. The softest mode there has 58% of its kinetic energy on O and 27% on La. O moves furthest.", "A mode at Γ or on the zone's boundary is too soft, beside the calculation's noise, to be sure of its frequency or that it's real, so the displacements are unsettled and may be far off, and the sums at 50 to 200 K are less sure than the rest.", "The remaining notes are on the crystal's structure and ground state.", "The crystal's relaxation moved far from the starting structure."]}, "run_times": {"this_property": ["r²SCAN single point, 460 runs: from 15 s (34 atoms, 32 k-points) to 88 s (68 atoms, 16 k-points) on 16 vCPUs, summing to 5.4 h.", "r²SCAN DFPT permittivity and Born charges with their ground state (34 atoms, 16 k-points, further k-points of its own for the field's response): 62 s on 16 vCPUs (Intel Xeon).", "phonopy, phonon spectrum and thermal properties from given force constants (34 atoms): 43 s on 4 vCPUs (Intel Xeon).", "phonopy, phonon density of states from given force constants (34 atoms): 15 s on 4 vCPUs (Intel Xeon).", "phonopy, phonon dispersion from given force constants (34 atoms): 2 s on 4 vCPUs (Intel Xeon).", "Together these used 87 vCPU-hours."]}}